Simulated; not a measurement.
{"formula": "Cr2Pu3N6", "space_group": "I4/mmm", "property": "Bader charges", "method": {"name": "r²SCAN, with Bader's analysis of the density", "program": "our DFT code", "known_error": "In our tests on over 100 crystals, our DFT code's and VASP's mean charges of an element differed by 0.01 e in the median, and by about 0.3 e at most, in perchlorates, where our DFT code's match a calculation with all the electrons."}, "notes": ["Sites are numbered by element in the order of the structure's list, and are given only where an element's atoms differ by 0.05 e or more.", "A Bader charge is not an oxidation state: in a salt it's usually smaller, and in an alloy it also counts how the atoms share the space.", "Our own script averages the atoms' charges, and gives any maximum of the density on a bond between two like atoms of a non-metal or metalloid to those atoms.", "Electrons between the atoms, as in an electride, count as an atom's unless the density has a maximum there.", "The values leave out spin–orbit coupling.", "The remaining notes are on the crystal's structure and ground state.", "A partly filled 5f shell has several states in r²SCAN, and a calculation can end in one that is up to 0.1 eV per atom above the lowest, with another gap and another ranking of the magnetic orders. In our tests, r²SCAN's volumes for metals with moments on plutonium ran from 6% too small to 10% too large.", "The ground state's moments on plutonium are the spins alone, without the orbital moments that spin–orbit coupling brings. The real moments on plutonium, and their order, may be quite different, and in many such metals they vanish.", "DFT can miss strong correlation in the 5f bands of plutonium, so the real states at the Fermi level may be quite different.", "r²SCAN can give a metal moments that are too large, or that the real one lacks, and can choose the wrong order."], "values": {"mean_charges_e": {"Cr": 1.58, "Pu": 1.96, "N": -1.51}, "charges_of_unlike_sites_e": {"Pu1": 2.0, "Pu2": 1.93}, "mean_basin_volumes_Å3": {"Cr": 7.9, "Pu": 16.5, "N": 11.5}}, "structure": {"cell": {"a": 3.804, "c": 18.563}, "sites": [["Cr", "4e", 0, 0, 0.3968], ["Pu", "2a", 0, 0, 0], ["Pu", "4e", 0, 0, 0.1783], ["N", "4e", 0, 0, 0.2979], ["N", "8g", 0, 0.5, 0.0841]], "relaxed_in": "r²SCAN", "starting_structure": "a calculated one from the Alexandria database"}, "ground_state": {"method": "r²SCAN", "program": "our DFT code", "energy_above_hull_meV_per_atom": 0, "magnetic_order": "antiferromagnetic"}, "run_times": {"this_property": ["Our DFT code, r²SCAN single point with Bader charges (22 atoms, 324 k-points, spin-polarised): 72 s on 16 vCPUs (Intel Xeon)."]}}